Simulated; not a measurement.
{"fragment": "N2", "formula": "N2", "face": "tetragonal MoSi₂(110)", "about": "Part of a network of reactions for the thermal atomic layer deposition of MoSi2 on itself. The slab was cut from the crystal at rev-vdW-DF2's lattice (a = 3.215, c = 7.867 Å), and is 6.8 Å thick, with its lowest 50% of atoms held and Mo and Si outermost. In rev-vdW-DF2 its surface energy is 8% above that of the lowest face that was tried, (112), at chemical potentials midway between those of the film's equilibria with its two neighbouring solids. In rev-vdW-DF2's tests of this slab with Cl, CO and an adatom, a finer k-mesh than the energies' moved an energy of adsorption by up to 0.005 eV (0.2%), a wider cell (where the site was the same) by 0.007 eV (0.3%), and more held layers by 0.04 eV (2.1%), where the percentages are of those energies' mean size. The film is taken to be this form of the crystal, though it may grow in another, or be amorphous.", "method": "Plane-wave PAW DFT. rev-vdW-DF2 made the structures and vibrations, from starts that learned potentials proposed, and r²SCAN+rVV10, optB88-vdW and RPBE are single points on those structures. optB88-vdW is close kin to rev-vdW-DF2, so their agreement shows little, and RPBE has no dispersion, so it binds large fragments too weakly. A star marks what is adsorbed. Each fragment is alone in its cell on a clean face, where a film that grows is crowded and rough. Energies are electronic, with no zero-point energy unless they say so. The slab is Mo28Si56, with its lowest 42 atoms held, in a cell of 1.25 nm² by 22.5 Å, with a dipole correction. Its k-mesh is 2×2 shifted for structures and 3×3 for energies, which are extrapolated from a Gaussian smearing of 0.2 eV. Each energy had a search for lower electronic states. rev-vdW-DF2's also tested for a magnet, and the other methods have spin only where it found one. Free molecules and solids were relaxed in rev-vdW-DF2 too, in cells and meshes of their own, and each method has one cutoff for them and the slab. Atoms count as bonded within 1.22 times the sum of their covalent radii plus 0.1 Å, and hollows of different stacking aren't told apart. Wavenumbers are with the slab held still, so by the reduced mass the stretch of a bond to one of its atoms is too low, by up to about half where that atom is much the lighter.", "search": "The learned potential PET-MAD relaxed 40 starts, which were made by docking it at random sites. It then tried 16 changes to the lowest. Another learned potential relaxed 48 more starts. DFT relaxed 2 of the proposed structures.", "known_errors": ["Against 9 binding energies of H, O and small molecules on Ru, Rh and Ir, derived from measurements, the mean absolute error was 0.33 eV (29% of the mean size) in rev-vdW-DF2, 0.49 (43%) in r²SCAN+rVV10, 0.33 (29%) in optB88-vdW and 0.29 (25%) in RPBE. In rev-vdW-DF2, all of them were too strong. RPBE's error is mostly that of NH₃ and two alkanes, which it binds too weakly or not at all. In rev-vdW-DF2, 7 differences between them of over 0.2 eV (0.61 on average) were 25% off, and 100% had the right sign. So rev-vdW-DF2 missed our pass mark (0.2 eV and 25%, with differences under 50% off and 85% right in sign). Trends between faces are barely tested. No measured case had a halogen, a precursor or a large ligand, or was on Mo or a compound.", "A random 75 early fragments were searched again, about three times as hard and from another seed. In rev-vdW-DF2 that found a state over 0.1 eV lower (3% of a mean formation energy) in 6 of them, by at most 0.8 eV. The larger ones among them had had about 50 to 65 starts on PET-MAD, where later ones have 112."], "adsorption_energy_eV": {"reaction": "N2(g) → N2*", "rev-vdW-DF2": -1.01, "r²SCAN+rVV10": -1.01, "optB88-vdW": -1.0, "RPBE": -0.56, "range": "0.45 eV, 50% of their mean size (0.01 eV without RPBE)", "signs": "agree"}, "formation_energy_eV": {"reaction": "2 NH3(g) → N2* + 3 H2(g)", "rev-vdW-DF2": 0.68, "r²SCAN+rVV10": 0.98, "optB88-vdW": 0.55, "RPBE": 1.05, "range": "0.50 eV, 61% of their mean size (0.43 eV without RPBE)", "signs": "agree"}, "desorption": {"about": "Whole, by detailed balance with an ideal gas, assuming that every collision sticks with no barrier, on 15 sites a nm². It may react sooner. The adsorbate's atoms vibrate harmonically on a rigid slab, with imaginary modes and those under 50 cm⁻¹ raised to that, which understates the entropy of what is loosely bound.", "°C": [200, 300, 400], "rev-vdW-DF2_zero_point_change_on_adsorbing_eV": 0.06, "free_energy_of_adsorption_at_10_Pa_eV": {"rev-vdW-DF2": [0.1, 0.32, 0.54], "r²SCAN+rVV10": [0.09, 0.31, 0.53], "optB88-vdW": [0.1, 0.32, 0.54], "RPBE": [0.54, 0.76, 0.98]}, "log10_rate_constant_per_s": {"rev-vdW-DF2": [5.2, 6.9, 8.1], "r²SCAN+rVV10": [5.1, 6.9, 8.1], "optB88-vdW": [5.3, 7.0, 8.2], "RPBE": [9.9, 10.8, 11.4], "range": [4.8, 3.9, 3.3], "range_without_RPBE": [0.2, 0.1, 0.1]}}, "in_rev-vdW-DF2": {"bonded": "N to 1 Mo", "bonds_to_the_slab_Å": {"N2–Mo(s)": [2.08]}, "own_bonds_Å": {"N1–N2": 1.12}, "bader_charge_e": -0.31, "bader_charges_e": {"N1": 0.01, "N2": -0.32}, "work_function_eV": {"clean": 4.45, "with_it": 4.65}, "d_band_centre_of_the_bonded_atoms_when_clean_eV": -0.11, "largest_move_of_a_slab_atom_Å": 0.06, "wavenumbers_cm-1": "64 69 315 346 366 2108", "poses_and_their_eV_above_it_on_the_structures_mesh": [["N to 1 Mo", 0.0], ["N to 1 Mo (×2)", 0.7]], "structure_Å": "N1 0.00 0.00 3.16; N2 0.00 0.00 2.04; Mo(s) 0.00 0.00 -0.04"}, "run_times": ["a search for a fragment's poses with the learned potential PET-MAD (86 atoms): 193 s on 16 vCPUs (Intel Xeon).", "relaxations with a learned potential, and not DFT (86 atoms): 6 s on one shared H100.", "rev-vdW-DF2 relaxation of a slab, 3 runs (84 to 86 atoms): 23 to 133 s each on 16 vCPUs (AMD EPYC, Intel Xeon).", "rev-vdW-DF2 single point on a slab, with a search for lower electronic states, 3 runs (84 to 86 atoms): 35 to 324 s each on 16 vCPUs (AMD EPYC, Intel Xeon).", "r²SCAN+rVV10 single point on a slab, with a search for lower electronic states, 2 runs (84 to 86 atoms): 121 to 251 s each on 16 vCPUs (AMD EPYC, Intel Xeon).", "optB88-vdW single point on a slab, with a search for lower electronic states, 2 runs (84 to 86 atoms): 48 to 63 s each on 16 vCPUs (AMD EPYC, Intel Xeon).", "RPBE single point on a slab, with a search for lower electronic states, 2 runs (84 to 86 atoms): 55 to 101 s each on 16 vCPUs (Intel Xeon).", "rev-vdW-DF2 force constants of an adsorbate by finite differences in the DFT code (86 atoms): 179 s on 16 vCPUs (Intel Xeon)."]}